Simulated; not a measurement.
{"material": "perovskite SrTiO₃ with 1 Al for Ti and 1 interstitial H in 8 formula units, in the lowest arrangement found, stress-free", "wanted": "its permittivity, soft modes and gap, as a capacitor's dielectric", "series": ["perovskite SrTiO₃ with 1 Al for Ti in 8 formula units, made neutral, in the lowest arrangement found, stress-free: what makes it neutral changes", "perovskite SrTiO₃ with n times 1 Al for Ti and 1 interstitial H, in the lowest arrangement found, stress-free: the share changes", "perovskite SrTiO₃ with 1 M for Ti and 1 interstitial H in 8 formula units, in the lowest arrangement found, stress-free: M changes", "perovskite ATiO₃ with 1 Al for Ti and 1 interstitial H in 8 formula units, in the lowest arrangement found, stress-free: A changes", "perovskite SrMO₃ with 1 Al for M and 1 interstitial H in 8 formula units, in the lowest arrangement found, stress-free: M changes"], "method": "Plane-wave PAW DFT in VASP 6.6.1 (a patched build, r10), at 0 K and without spin, in a neutral periodic cell, Sr₈Ti₇AlHO₂₄. It has a cutoff of 600 eV, mostly the GW potentials, a correction for Pulay stress, and 8 k-points, moved a quarter of a step off Γ. The learned potential PET-MAD relaxed all 4 distinct arrangements of the added and missing atoms. It then searched for distortions from 37 shaken starts, and PBEsol relaxed its lowest 3 minima and went on from the lowest. Each functional relaxed the atoms and the lattice itself, and went on downhill wherever a vibration at Γ was unstable, alone or with a strain, whose stiffness was taken from the learned potential. So only distortions with this cell's period were tried. Force constants are by central differences: along all 120 directions in PBEsol, and along the soft and polar ones (22 in r²SCAN+rVV10 and 26 in the LDA) in the others, with PBEsol's between the rest. Optical permittivities and Born charges are by perturbation theory, which VASP doesn't have for meta-GGAs. So each permittivity that is labelled r²SCAN+rVV10 has that functional's structure and forces, but PBEsol's optical part and Born charges on that structure. For fields of 1 MV/cm, the atoms are relaxed at fixed strain under the field's forces on their zero-field Born charges, with the symmetry that the field leaves. Gaps are on a finer mesh through Γ. A hybrid's is for the r²SCAN+rVV10 structure, as PBEsol's gap there plus the hybrid's change from it on a coarse mesh. The dielectric-dependent hybrid is PBE0 with its share of exact exchange set to 1 over PBEsol's mean optical permittivity there.", "definitions": "Permittivities are relative and at fixed strain, for one domain with classical ions at 0 K, and have no part from moving walls, hopping defects or carriers. a, b and c are the conventional axes of the ideal perovskite structure, as this cell deforms them. Where it shears them, values along a, b and c are along the three perpendicular directions that lie nearest to them. A mean is a third of the trace. A numerical range is for every force constant being 0.1 eV/Å² stiffer or softer, and a permittivity is given as over a value where a direction that carries a dipole is too flat to resolve. The permittivity between two fields is the change in electric displacement over the change in field, each applied to the relaxed cell. An axis's soft mode is the lowest transverse vibration that gives at least a tenth of the ions' permittivity along it, or else the one that gives most. Where several give about a tenth, a slight change in the forces can change which that is. A negative frequency is an imaginary one. A polar distortion is one that allows a polarisation which the ions on their ideal sites wouldn't, and may be only a dopant's off-centring. Shifts are from the nearest ideal sites, less the anions' mean shift. Their polarisation has no part from the electrons, and includes that of the atoms that move around a dopant or vacancy, which isn't ferroelectricity. Space groups hold within 0.012 Å, and coordinations are Hoppe's effective ones. A cell's framework is the bonds of the cations on Ti's sites, up to 1.3 times each one's mean length. The cell counts as its phase while it keeps most of the ideal framework's bonds, gains few others, and keeps roughly its shape, so it may be tilted, distorted, or rebuilt around a dopant.", "known_errors": ["Against measurements, where the first method is judged by marks that were set beforehand. In these checks alone, a cell with any polar distortion counts as having a 1/ε of 0, since none of the measured crystals is ferroelectric.", "1/ε of titanates and KTaO₃ at room temperature, in r²SCAN+rVV10, PBEsol and the LDA: 5 values are off by a mean 46%, 61% and 32%, or with signs −43%, −61% and −12% (mark 20%). That misses. Scored again afterwards, with each polar cell's own permittivity: 5 values are off by a mean 36%, 42% and 32%, or with signs −33%, −41% and −12%.", "1/ε of rutile, titanates and BaZrO₃ under 50 K, in r²SCAN+rVV10, PBEsol and the LDA: 6 values are off by a mean 32%, 49% and 31%, or with signs −27%, −49% and −2.7% (mark 20%). That misses.", "1/ε between undoped oxides or their axes, in r²SCAN+rVV10, PBEsol and the LDA: 20 changes are off by 23%, 24% and 26% of their mean size (mark 50%); the sign is right in 20, 20 and 20 of 20 (mark 80%). That passes. Scored again afterwards, with each polar cell's own permittivity: 20 changes are off by 24%, 26% and 26% of their mean size; the sign is right in 20, 19 and 20 of 20.", "1/ε with doping or alloying, in rutile, perovskites and MgO, where Al in rutile has only a sign, in r²SCAN+rVV10, PBEsol and the LDA: 7 changes are off by 132%, 122% and 136% of their mean size (mark 50%); the sign is right in 8, 5 and 7 of 10 (mark 80%). That misses. Scored again afterwards, with each polar cell's own permittivity: 7 changes are off by 62%, 72% and 63% of their mean size; the sign is right in 8, 6 and 7 of 10.", "Whether a crystal, alloy or strained film is ferroelectric when cold, in r²SCAN+rVV10, PBEsol and the LDA: it's right in 17, 15 and 17 of 19 (mark 80%). That passes.", "SrTiO₃'s permittivity between ±1 MV/cm at room temperature, from a fit that is probably extrapolated, and which of two directions in rutile a field lowers more, in r²SCAN+rVV10, PBEsol and the LDA: 1 value is off by 39%, 54% and 17%, or with signs 39%, 54% and 17% (mark 30%); the sign is right in 1, 1 and 1 of 1 (mark 100%). That misses.", "Undoped oxides' soft modes at room temperature, in r²SCAN+rVV10, PBEsol and the LDA: 11 values are off by a mean 17%, 27% and 15%, or with signs −14%, −27% and −9% (mark 15%). That misses.", "Undoped oxides' lattice constants at room temperature, in r²SCAN+rVV10, PBEsol and the LDA: 12 values are off by a mean 0.2%, 0.3% and 1.2%, or with signs −0.2%, −0.3% and −1.2% (mark 0.5%). That passes.", "Undoped oxides' optical permittivity, which for the first method is PBEsol's on its structure, in r²SCAN+rVV10, PBEsol and the LDA: 7 values are off by a mean 15%, 16% and 15%, or with signs 15%, 16% and 15% (mark 10%). That misses.", "Undoped oxides' gaps, mostly optical ones, in HSE06, the dielectric-dependent hybrid, r²SCAN+rVV10, PBEsol and the LDA: 18 values are off by a mean 8%, 6%, 29%, 42% and 40%, or with signs −2.6%, 3.0%, −29%, −42% and −40% (mark 10%); 11 changes are off by 38%, 20%, 38%, 48% and 43% of their mean size (mark 50%); the sign is right in 10, 11, 10, 9 and 10 of 11 (mark 80%). That passes.", "Undoped SrTiO₃ is slightly ferroelectric here in r²SCAN+rVV10 and PBEsol, but not in the LDA, so a change that undoes this can raise its permittivity. The real crystal isn't polar even when cold, because of its ions' quantum motion, which is left out here.", "A ferroelectric cell's permittivity is that of one frozen domain. So a dopant or strain that makes it more polar can lower it here, and yet raise it at room temperature, by bringing the Curie point nearer. No such permittivity has a check against measurements.", "A finer k-mesh moved a soft mode's force constant by up to 0.1 eV/Å² in rutile, anatase and SrTiO₃, which is about 3% of a permittivity of 100, and 30% of one of 1,000. Equivalent axes can differ by as much. Four cases were repeated whole on finer meshes, which moved their gaps by under 1%.", "In the first 63 repeats in Quantum ESPRESSO, with other potentials, PBEsol's 1/ε differed by a median 3%. Soft crystals differed more: KTaO₃'s permittivity was about 330 here and 2,500 there, and BaO's 109 and 75.", "A doped cell is one arrangement, and not an average over them. So the arrangement, and the cell's shape, can decide the sign of a change, and of a trend with the share.", "The learned potential slightly favours polar forms. Of the first 135 cells that were searched again from another seed, two ended lower, by 1 and 4 meV per formula unit. "], "doubts": ["Some of these results are doubtful; see the notes after them."], "mean_static_permittivity": {"LDA": 150}, "principal_static_permittivities": {"LDA": [96.6, 143, 211]}, "optical_permittivity_along_a_b_c": {"LDA": [5.74, 5.91, 5.8]}, "soft_mode_along_a_b_c_per_cm": {"LDA": [99, 84, 122]}, "its_share_of_the_ions'_permittivity": {"LDA": [0.22, 0.61, 0.22]}, "gap_eV": {"LDA": 1.84, "HSE06": 3.31, "dielectric-dependent hybrid": 3.36}, "dielectric-dependent_hybrid's_share_of_exact_exchange": 0.173, "space_group": {"r²SCAN+rVV10": "P1, with a polar distortion", "PBEsol": "P1, with a polar distortion", "LDA": "P1, with a polar distortion"}, "a_b_c_A": {"LDA": [3.854, 3.872, 3.827]}, "angles_deg": {"LDA": [90.0, 89.8, 90.0]}, "volume_per_formula_unit_A3": {"LDA": 57.1}, "mean_polar_shift_of_Ti_along_a_b_c_A": {"LDA": [0.056, 0.0, 0.01]}, "polarisation_of_the_ions'_shifts_by_formal_charges_uC_per_cm2": {"LDA": 7.7}, "mean_angle_at_the_anions_that_join_octahedra_deg": {"LDA": 170.7}, "changes": {"from": "perovskite SrTiO₃, stress-free", "1000 over the mean static permittivity": {"LDA": 5.2, "methods_agree_on_the_sign": "too close to tell"}, "the permittivity between fields of ±1 MV/cm along the most polarisable axis": {"LDA": -64.0, "methods_agree_on_the_sign": "yes"}, "the gap, in eV": {"LDA": -0.14, "HSE06": -0.18, "dielectric-dependent hybrid": -0.06, "methods_agree_on_the_sign": "yes"}}, "notes_on_the_results": {"doubts": ["In r²SCAN+rVV10 and PBEsol a vibration that carries a dipole is so soft that the static permittivity along b (the most polarisable axis in PBEsol) is uncertain by more than 20%.", "The functionals differ more than twofold on the static permittivity along b (the most polarisable axis in PBEsol).", "In r²SCAN+rVV10, PBEsol and the LDA the cell is polar, so its permittivity may be a frozen ferroelectric's, and far from that at room temperature."]}, "run_times": ["a search with the learned potential PET-MAD (41 atoms): 317 s on 16 vCPUs (AMD EPYC).", "PBEsol relaxation in VASP, 4 runs (41 atoms): 276 to 939 s each on 32 vCPUs (AMD EPYC).", "PBEsol forces on displaced atoms in VASP, 15 runs (41 atoms): 1,029 to 2,080 s each on 32 vCPUs (AMD EPYC, Intel Xeon).", "r²SCAN+rVV10 relaxation in VASP, 2 runs (41 atoms): 1,253 to 1,307 s each on 32 vCPUs (AMD EPYC).", "PBEsol permittivity and Born charges by perturbation theory in VASP, 2 runs (41 atoms): 1,434 to 1,871 s each on 32 vCPUs (AMD EPYC, Intel Xeon).", "r²SCAN+rVV10 forces on displaced atoms in VASP, 8 runs (41 atoms): 873 to 1,712 s each on 32 vCPUs (AMD EPYC, Intel Xeon).", "r²SCAN+rVV10 relaxation under constant forces in VASP, 6 runs (41 atoms): 729 to 1,645 s each on 32 vCPUs (AMD EPYC, Intel Xeon).", "r²SCAN+rVV10 levels on a fine mesh in VASP (41 atoms): 556 s on 32 vCPUs (Intel Xeon).", "PBEsol relaxation under constant forces in VASP, 2 runs (41 atoms): 511 to 955 s each on 32 vCPUs (AMD EPYC, Intel Xeon).", "PBEsol levels on a fine mesh in VASP, 2 runs (41 atoms): 388 to 846 s each on 32 vCPUs (AMD EPYC, Intel Xeon).", "LDA relaxation in VASP, 2 runs (41 atoms): 511 to 3,063 s each on 32 vCPUs (AMD EPYC).", "LDA forces on displaced atoms in VASP, 6 runs (41 atoms): 280 to 1,154 s each on 32 vCPUs (AMD EPYC, Intel Xeon).", "LDA permittivity and Born charges by perturbation theory in VASP (41 atoms): 1,442 s on 32 vCPUs (AMD EPYC).", "LDA relaxation under constant forces in VASP, 2 runs (41 atoms): 746 to 1,112 s each on 32 vCPUs (AMD EPYC).", "LDA levels on a fine mesh in VASP (41 atoms): 474 s on 32 vCPUs (AMD EPYC).", "HSE06 single point in VASP (41 atoms): 984 s on 32 vCPUs (Intel Xeon).", "dielectric-dependent hybrid single point in VASP (41 atoms): 1,305 s on 32 vCPUs (AMD EPYC)."]}